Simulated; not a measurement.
{"formula": "CsLi2I3", "space_group": "P-4m2", "property": "relaxed structure and formation energy", "method": {"name": "r²SCAN+rVV10", "program": "our DFT code"}, "notes": ["A learned potential took the relaxation's first steps, and DFT finished it. No distortion of lower symmetry was looked for, except any that an order of spins or orbitals brings, so the crystal may be unstable against one.", "The values with spin–orbit coupling rest on a further run, with no atom moved. All the others leave it out. In our tests on six compounds, our DFT code and VASP differed by 0.01 eV per atom on average in the coupling's effect on the formation energy.", "The hull is built from a list of measured and predicted phases of these elements, in the same method. Most of those were relaxed by a learned potential and then loosely by DFT, which in a few left the potential's cell as it was.", "A label such as I1 counts that element's sites, in the structure's order.", "The formation energy is relative to bcc Cs, bcc Li and solid I₂.", "The relaxed crystal is itself among the listed phases, one from the Materials Project.", "The gap of a halide in r²SCAN+rVV10 is typically 25 to 35% too narrow, by our tests.", "With spin–orbit coupling a gap in r²SCAN+rVV10 is usually too narrow, so it needn't be nearer the real one than the gap without."], "values": {"formation_energy_eV_per_atom": -1.506, "energy_above_hull_meV_per_atom": 5, "cohesive_energy_eV_per_atom": 2.9, "band_gap_eV": 4.67, "gap_is_direct": true, "least_direct_gap_eV": 4.67, "density_g_per_cm3": 3.96, "volume_Å3_per_atom": 36.86, "magnetic_order": "none", "formation_energy_with_spin_orbit_eV_per_atom": -1.491, "band_gap_with_spin_orbit_eV": 4.38, "least_direct_gap_with_spin_orbit_eV": 4.38, "dimensions_of_bonding": 3, "is_polar": false, "nearest_neighbours_Å": {"Li–I": 2.75, "Cs–I": 3.9}, "neighbours": {"Cs": "8 I at 3.90 Å [CsI₈ cube]", "Li": "4 I (2 at 2.75 and 2 at 2.78 Å) [LiI₄ tetrahedron]", "I1": "4 Li at 2.75 Å", "I2": "2 Li at 2.78 Å (109° apart) and 4 Cs at 3.90 Å"}, "lowest_mixture_of_other_formulas": [{"formula": "Cs3Li2I5", "space_group": "C2/m", "share_of_atoms": 0.556, "formation_energy_eV_per_atom": -1.628, "structure_is_from": "the Materials Project"}, {"formula": "LiI", "space_group": "Fm-3m", "share_of_atoms": 0.444, "formation_energy_eV_per_atom": -1.365, "structure_is_from": "the Materials Project"}], "energy_above_that_mixture_meV_per_atom": 5}, "structure": {"cell": {"a": 4.529, "c": 10.781}, "sites": [["Cs", "1a", 0, 0, 0], ["Li", "2g", 0, 0.5, 0.356], ["I", "1d", 0, 0, 0.5], ["I", "2f", 0.5, 0.5, 0.2058]], "relaxed_in": "r²SCAN+rVV10", "before_relaxation": {"source": "a calculated one from the Materials Project", "space_group": "P-4m2", "cell": {"a": 4.595, "c": 10.816}, "sites": [["Cs", "1a", 0, 0, 0], ["Li", "2g", 0, 0.5, 0.3567], ["I", "1d", 0, 0, 0.5], ["I", "2f", 0.5, 0.5, 0.2067]]}}, "notes_on_the_results": {"notes": ["Through its 4 I, Li shares corners with 8 Li (Li–I–Li 109 to 111°). That count leaves out Cs.", "Another structure of this formula, one built by analogy in space group Immm, lies 1 meV per atom above the crystal, which counts as a tie, and has nearly the same volume.", "No moments survive from a start with parallel spins.", "The band gap is direct, at Γ."], "on_the_method": {"known_error": "On compounds with a large volume per atom in our tests, it missed measured formation enthalpies by 0.06 eV per atom and volumes by 1.7% on average. Its competing phases and elements may have used any of our builds. Put on one zero, their energies agreed within 0.13 meV per atom in nine of ten, but about one magnetic run in fifty ended in another state."}}, "run_times": {"relaxation_and_ground_state": ["Our DFT code, r²SCAN+rVV10 single point, 2 runs (6 atoms): 6 s (32 k-points) and 11 s (75 k-points, spin-polarised) on 4 vCPUs (Intel Xeon).", "Our DFT code, r²SCAN+rVV10 relaxation, 2 runs (6 atoms): 12 s (75 k-points, 5 steps) and 41 s (192 k-points, 4 steps) on 4 vCPUs (Intel Xeon).", "Our DFT code, r²SCAN+rVV10 single point with band energies, 2 runs (6 atoms, 75 k-points): 12 s (bands at 40 k-points) and 17 s (bands at 20 k-points) on 4 vCPUs (Intel Xeon).", "Our DFT code, r²SCAN+rVV10+SOC single point with band energies (6 atoms, 32 k-points, bands at 7 k-points): 13 s on 4 vCPUs (Intel Xeon).", "Our DFT code, r²SCAN+rVV10+SOC single point with band energies (6 atoms, 32 k-points, with a search for the band edges over many further k-points): 6 s on 16 vCPUs (Intel Xeon).", "Together these used 9.1 vCPU-minutes."]}}